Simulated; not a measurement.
{"formula": "CeMgGa", "space_group": "P-62m", "property": "optical response and colour of a metal", "method": {"name": "r²SCAN", "program": "dft", "known_error": "In our tests on 21 metals, its reflectance near 633 nm missed the measured one by 4 percentage points in the median, but by 19 to 28 in copper, TiN and AuAl₂, and in an earlier test by 38 in VN."}, "notes": ["The spectrum is that of independent particles, without local fields or spin–orbit coupling. The free electrons' damping isn't calculated, but taken as 0.1 eV. The transitions between bands are smeared by 0.1 eV, and their lifetimes, which would smooth peaks and dips, are left out.", "A reflectance is a flat surface's at normal incidence, and the colour is that of its mirror reflection in daylight. They and ε are means over polarisations. The film is free-standing and has that mean ε, and the sunlight is AM1.5G. The sphere is far smaller than the wavelength, and a value for a range is a mean over photon energy.", "These are the figures of the magnetic order that is given, and can change much with that order. The plasma energy and colour can be far off if the moments are false. Correlation, which makes the electrons of a narrow f band heavier, is left out, so the real plasma energies are probably lower. r²SCAN misplaces the f levels of Ce, so the transitions from or to them are unreliable.", "The remaining notes are on the crystal's structure and ground state.", "r²SCAN leaves the 4f electron of trivalent Ce at the Fermi level, which can make an insulator a metal. A partly filled 4f shell has several states in r²SCAN, and a calculation can end in one that is up to 0.1 eV per atom above the lowest.", "r²SCAN can give a metal moments that are too large, or that the real one lacks, and can choose the wrong order."], "caution": "Some of these results are doubtful; see the notes after them.", "values": {"unscreened_plasma_energy_of_free_electrons_eV": null, "polarisation_of_plasmon_and_onset": "none, as they are those of the mean ε", "lowest_plasmon_eV": null, "interband_onset_eV": null, "reflectance_percent": {"450 nm": 56, "550 nm": 61, "633 nm": 62, "650 nm": 62}, "permittivity_at_633_nm": {"ε1": -5.3, "ε2": 27}, "interband_ε2": {"0.5 eV": 32, "0.75 eV": 36, "1 eV": 37, "1.25 eV": 39, "1.5 eV": 37, "2 eV": 26, "3 eV": 10, "5 eV": 8.0}, "plasmonic_quality_−ε1/ε2_at_633_nm": 0.19, "colour_CIELAB": {"L*": 82, "a*": 0, "b*": 4, "C*": 4}, "sunlight_absorbed_by_an_opaque_piece_percent": 41, "daylight_through_a_10_nm_film_percent": 21, "width_of_hyperbolic_range_eV": 0.0, "absorption_of_a_small_sphere_in_water_um2_per_um3": {"400 to 700 nm": 17, "700 to 1350 nm": 3.4}, "mean_interband_ε2_from_800_to_2500_nm": 37}, "structure": {"cell": {"a": 7.489, "c": 4.587}, "sites": [["Ce", "3f", 0.4235, 0, 0], ["Mg", "3g", 0.7583, 0, 0.5], ["Ga", "1a", 0, 0, 0], ["Ga", "2d", "1/3", "2/3", 0.5]], "relaxed_in": "r²SCAN", "starting_structure": "a measured one from the Crystallography Open Database"}, "ground_state": {"method": "r²SCAN", "program": "dft", "energy_above_hull_meV_per_atom": 0, "magnetic_order": "antiferromagnetic", "kind_of_order_is_decided_in_this_method": false}, "notes_on_the_results": {"notes": ["In this method it is a semimetal, whose few free carriers depend on how the Fermi level is smeared. Their plasma energy comes out about 0.9 eV (0.7 across c and 1.2 along c), which is too rough to count as a value, and the plasmon gets none either.", "Up to 8 eV, the mean ε₂ of the transitions between bands has a local peak of 40 at 1.2 eV. It is already over 1 at 0.3 eV, the lowest energy that is looked at, so no onset is given.", "The absorption of a small sphere of it in water has no strong, clear peak between 0.5 and 5 eV, but rises to 71 μm² per μm³ by 5 eV. The sphere's plasmon needs ε₁ near −3.5 and a small ε₂.", "From 4.46 eV to 4.86 eV, ε₁ is negative for one polarisation and positive for another. But to count as hyperbolic it has to be larger in size than ε₂ in both, and no such range is 0.05 eV wide. Within that stretch it comes nearest at 4.64 eV, where ε is −2.2 + 6.9i across c and 0.76 + 8.1i along c.", "The remaining notes are on the crystal's structure and ground state.", "The magnetic order is undecided, since the states that were compared may fill their orbitals differently."]}, "run_times": {"this_property": ["r²SCAN single point with independent-particle optics (18 atoms, 294 k-points, 195 empty bands, spin-polarised): 3.5 h on 16 vCPUs (AMD EPYC)."]}}